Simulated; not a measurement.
{"formula": "Cs2AgF4", "space_group": "Cmce", "property": "the gap and the moments in HISS, a hybrid with two range separations", "method": {"name": "a middle-range hybrid, starting from the crystal as relaxed in r²SCAN", "program": "dft", "run_in": "HISS", "in_general": "HISS has exact exchange only at middle range (Lucero et al., 2012). Spin–orbit coupling and zero-point motion are left out. Allowing for those, in our tests it usually beat HSE06 in main-group semiconductors above 1.5 eV (tetrahedral ones mostly within 0.3), copper and silver halides, and wide-gap ionic crystals, though there it stays too narrow. Narrower gaps were too wide, and transition-metal oxides' by up to 3 eV. The DFT code gives the levels and the moments, and our own scripts find the band edges among them.", "caveats": ["The authors of HISS fitted its three parameters partly to the band gaps of a small set of solids, and this crystal may have been among them.", "An early structure has it in I4/mmm. This is the accepted orthorhombic one, with long and short Ag–F bonds in each layer."]}, "notes": ["The DFT code calculated the crystal as relaxed in r²SCAN, with no atom moved and in its magnetic order, in HISS, which has exact exchange only at middle range, on PBE: at most 36%, where two electrons are 0.8 Å apart, and none where they meet or are far apart."], "values": {"band_gap_by_HISS_in_eV": 3.61, "excess_of_the_least_direct_gap_over_the_band_gap_by_HISS_in_eV": 0.42}, "structure": {"cell": {"a": 14.309, "b": 6.45, "c": 6.45}, "sites": [["Cs", "8d", 0.3571, 0, 0], ["Ag", "4a", 0, 0, 0], ["F", "8d", 0.1491, 0, 0], ["F", "8f", 0, 0.2307, 0.2307]], "relaxed_in": "r²SCAN", "starting_structure": "a calculated one from the Materials Project"}, "notes_on_the_results": {"notes": ["Band gap (HISS): 3.61 eV, from the top of the valence bands at Γ in the majority spin to the bottom of the conduction bands at the zone-boundary point k = (1, 0, 0.5) in the other. The least direct gap within one spin is 4.03 eV, at Γ. r²SCAN's own gap is 0.76 eV, and its least direct gap within one spin is 1.31 eV. Here k is in the reciprocal axes of the conventional cell.", "Moments in HISS: Ag 0.67 (0.56 before) μB, with a net moment of 1.00 μB per formula unit."]}, "run_times": {"this_calculation": ["HISS single point with band energies (14 atoms, 36 k-points, bands at 6 k-points, spin-polarised): 7.1 min on 16 vCPUs (AMD EPYC)."]}}